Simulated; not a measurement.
{"material": "amorphous SiO₂/largely crystalline HfO₂ with an oxide layer of 50% Al and 50% Hg", "family": "dipole layers between amorphous silica and largely crystalline hafnia", "design": {"dopant": "Hg", "codopant": "Al", "share": 50}, "added_cations_1e14_per_cm2": {"Al": 3.63, "Hg": 3.63}, "method": "Learned potentials made this structure. NEP89 quenched the two films, and PET-MAD relaxed them, and then, with every mass set to 25 u, melted the middle of the stack at 5000 K, held it at 3200 K for 4.5 ps, cooled it to 1400 K in 9 ps and then to 100 K, and relaxed it. r²SCAN at 500 eV (PAW, Γ point, dipole correction) then relaxed it for up to 12 steps, towards 0.12 eV/Å. Atoms tagged 0 stayed where the potentials put them, and those tagged 2 moved as one body. The undoped stacks' and crystalline oxides' values were calculated beforehand in the DFT code, with the same PAW files. A threshold shift is the vacuum step of a blank, which is the same stack with a layer of HfO₂, less this stack's.", "check_against_measurements": "This method missed its check: for six elements, differences between mean shifts were 0.32 V off, where 0.25 was allowed and predicting no change gives 0.44. That supports a large change's direction, and not its size. The other quantities are unchecked. Measured with Al alone, in other stacks: +40 mV for each 10¹⁴/cm² (Suarez-Segovia et al., IEEE Electron Device Letters), and +0.12 V for 0.56 nm of its oxide (Zheng et al., IEEE Transactions on Electron Devices, 2022). No measured shift was compared for Hg.", "limits": "There is no silicon channel, gate metal or fixed charge, and the layer was put at the interface by hand. The potentials have no explicit long-range electrostatics. PET-MAD's energies favour large dipoles more than r²SCAN's do, so it probably exaggerates differences between layers. The slab's free faces can set its gap. The melt's height is fixed by an assumed volume for each oxide, which the added thickness mostly repeats.", "note": "This is one small glass. Its step scatters from glass to glass by 0.6 to 1.2 V, depending on the layer, so only the mean of many is a prediction. A state's shares are as the DFT code divides it among the atoms, and another division would give other shares.", "zero_of_the_shifts": "The blank only adds HfO₂ to HfO₂, which should shift nothing, yet its vacuum step lies 0.26 ± 0.05 V from that of the stack with no layer, for an unknown cause. So the zero of these shifts is unsure by about that much, and those from the blank were mostly more negative than the measured ones.", "threshold_shift_of_all_cells_V": {"mean": -0.323, "standard_error": 0.075, "cells": 103, "mean_from_the_stack_with_no_layer": -0.052}, "left_out_of_the_mean_because": "the gap was under 0.2 eV", "r2SCAN": {"vacuum_step_hafnia_less_silica_eV": -1.616, "slab_gap_eV": 0.08, "highest_filled_state_shares": {"O": 0.69, "Si": 0.01, "Hf": 0.0, "Hg": 0.29, "Al": 0.0}, "lowest_empty_state_shares": {"O": 0.79, "Si": 0.01, "Hf": 0.0, "Hg": 0.2, "Al": 0.0}, "threshold_shift_V": -0.01, "largest_force_left_eV_per_angstrom": 0.186, "dopants": {"Al": {"effective_coordination_number": 3.94, "oxygen_bond_angstrom": 1.761, "share_of_its_oxygens_on_Si": 0.17, "share_of_its_oxygens_on_Hf": 0.75}, "Hg": {"effective_coordination_number": 3.74, "oxygen_bond_angstrom": 2.49, "share_of_its_oxygens_on_Si": 0.62, "share_of_its_oxygens_on_Hf": 0.54}}, "Si_O_Si_bridges": 40, "oxygens_on_one_Si": 16, "O_O_bonds": 1}, "structure_from_the_learned_potentials": {"cell_angstrom": [10.5, 10.5, 29.0], "elements": "O Si O O O O O O O O O O O Si Si Si O O Si Si O O O O Si Si O Si Si O Si O Si O O O O Si O Si Si O O O Si O O O O O Si O O O O O O O Si O Si O Si O O Si Si Si Si O O O O Hf O O O Hf O O O Hf O O Hf O O Hf Hf O O Hf O O O O Hf O O O O Hf Hf O Hf O Hf Hf O Hf O O O Hf O O Hf O O Hf O O O Hf Hf O Hf O O O O Hf Hf O O Hf O O O O O Hf O O O Hg O Al Hg O O O Al O O Al O O Hg Al O Hg", "tags": "100110001110111100110010000011100110110001111101011010011110000111001100121121222111221122211111122121222221211212221121221121112212211221112221111111111111111111", "positions_angstrom": [[7.135, 8.865, 11.722], [8.002, 7.991, 6.21], [7.133, 3.147, 7.581], [7.97, 6.54, 9.664], [0.985, 6.669, 10.714], [8.863, 3.274, 5.674], [6.727, 7.056, 5.824], [1.797, 2.548, 8.66], [6.136, 4.929, 10.38], [1.341, 5.11, 17.595], [3.008, 8.061, 9.922], [3.029, 1.208, 6.746], [9.15, 10.416, 12.111], [9.147, 0.167, 16.542], [9.904, 3.785, 11.728], [2.796, 0.855, 16.608], [7.755, 9.486, 5.549], [6.931, 1.698, 5.324], [4.607, 8.173, 14.491], [5.719, 9.531, 12.114], [6.109, 5.636, 7.956], [7.339, 0.576, 7.685], [0.118, 3.658, 10.284], [2.779, 5.827, 8.562], [5.842, 5.8, 6.369], [6.678, 1.872, 8.452], [9.803, 2.257, 8.129], [6.895, 0.259, 6.126], [4.409, 8.786, 9.601], [1.066, 7.434, 13.338], [0.227, 6.735, 12.17], [10.271, 7.116, 8.342], [10.006, 3.238, 6.811], [1.072, 10.449, 12.837], [5.979, 3.294, 12.39], [5.298, 10.439, 6.128], [5.161, 6.655, 14.789], [6.801, 3.594, 11.036], [10.113, 4.796, 7.257], [2.876, 5.554, 6.962], [8.895, 7.682, 9.0], [6.908, 2.302, 10.004], [8.322, 3.957, 11.507], [5.923, 0.331, 13.05], [8.717, 8.962, 11.541], [10.221, 2.377, 12.546], [8.03, 8.326, 7.795], [3.355, 5.636, 11.127], [1.516, 6.285, 6.377], [9.491, 1.375, 17.656], [0.014, 0.816, 12.003], [4.183, 9.732, 8.294], [7.769, 0.378, 15.779], [0.881, 2.665, 6.162], [4.234, 6.1, 6.239], [9.188, 8.903, 9.994], [2.816, 5.257, 15.168], [4.907, 9.832, 10.742], [2.503, 6.513, 10.069], [3.01, 3.944, 6.769], [10.464, 6.344, 6.918], [6.355, 4.455, 5.554], [4.367, 0.51, 7.332], [10.42, 5.121, 12.518], [0.348, 1.059, 10.4], [6.391, 6.203, 9.426], [2.219, 2.569, 7.08], [7.271, 3.165, 5.968], [0.372, 2.328, 9.388], [5.51, 7.567, 9.546], [9.401, 7.14, 5.912], [5.075, 1.674, 8.234], [7.506, 9.858, 19.827], [9.16, 9.942, 23.248], [7.655, 1.86, 20.047], [2.042, 7.749, 18.714], [5.66, 8.478, 21.854], [0.173, 8.154, 18.155], [2.16, 0.701, 21.668], [2.161, 3.226, 21.856], [7.411, 0.735, 23.623], [7.316, 8.307, 18.495], [4.286, 1.482, 16.35], [5.728, 7.086, 18.122], [7.409, 7.36, 22.144], [3.909, 5.986, 23.615], [6.229, 2.644, 15.288], [6.006, 0.655, 14.982], [2.161, 9.943, 23.249], [3.911, 8.794, 23.675], [9.158, 0.695, 21.665], [5.641, 0.576, 19.547], [2.864, 10.084, 17.648], [3.662, 4.644, 19.482], [2.217, 0.439, 15.212], [7.471, 7.11, 20.088], [0.426, 3.247, 18.255], [3.911, 0.736, 23.619], [2.161, 8.476, 21.857], [6.163, 2.192, 18.139], [5.661, 5.952, 21.662], [2.076, 5.844, 19.522], [3.91, 2.111, 22.148], [9.16, 3.221, 21.859], [5.66, 4.695, 23.244], [7.407, 3.545, 23.674], [3.909, 7.362, 22.146], [9.06, 5.631, 19.584], [7.409, 8.794, 23.671], [4.008, 8.383, 18.343], [3.93, 1.785, 19.972], [0.412, 3.542, 23.674], [5.122, 4.557, 17.066], [5.661, 9.944, 23.248], [9.162, 8.473, 21.856], [0.408, 5.984, 23.624], [9.261, 0.42, 19.55], [4.0, 7.123, 20.041], [9.164, 5.945, 21.663], [2.326, 0.567, 19.518], [2.155, 5.95, 21.665], [3.911, 3.545, 23.674], [0.135, 7.039, 19.978], [1.279, 9.249, 14.484], [0.41, 7.356, 22.149], [5.716, 9.642, 18.105], [5.355, 5.613, 19.502], [3.916, 9.808, 19.894], [0.411, 8.792, 23.675], [7.41, 5.986, 23.615], [7.106, 4.602, 19.636], [2.16, 4.694, 23.247], [7.409, 2.108, 22.149], [5.337, 9.303, 15.387], [3.46, 6.826, 17.036], [0.411, 2.108, 22.148], [5.66, 3.228, 21.854], [8.943, 9.491, 17.741], [7.941, 5.641, 15.314], [0.425, 1.875, 19.912], [5.663, 0.702, 21.667], [9.16, 4.693, 23.248], [0.408, 0.733, 23.619], [8.962, 6.96, 18.058], [0.796, 7.674, 16.271], [6.763, 4.49, 13.91], [1.98, 1.863, 17.687], [4.389, 5.735, 16.041], [3.301, 2.522, 12.319], [0.443, 4.527, 19.822], [10.275, 10.104, 15.595], [9.336, 7.591, 12.16], [1.894, 6.3, 16.328], [9.007, 3.878, 18.276], [3.028, 8.315, 14.76], [5.326, 2.88, 16.751], [4.876, 8.402, 12.904], [7.788, 6.885, 15.396], [3.012, 5.515, 13.112], [7.505, 3.104, 18.829], [0.483, 9.855, 19.348], [10.277, 3.484, 15.272]]}, "structure_after_r2SCAN": {"cell_angstrom": [10.5, 10.5, 29.0], "elements": "O Si O O O O O O O O O O O Si Si Si O O Si Si O O O O Si Si O Si Si O Si O Si O O O O Si O Si Si O O O Si O O O O O Si O O O O O O O Si O Si O Si O O Si Si Si Si O O O O Hf O O O Hf O O O Hf O O Hf O O Hf Hf O O Hf O O O O Hf O O O O Hf Hf O Hf O Hf Hf O Hf O O O Hf O O Hf O O Hf O O O Hf Hf O Hf O O O O Hf Hf O O Hf O O O O O Hf O O O Hg O Al Hg O O O Al O O Al O O Hg Al O Hg", "tags": "100110001110111100110010000011100110110001111101011010011110000111001100121121222111221122211111122121222221211212221121221121112212211221112221111111111111111111", "positions_angstrom": [[7.248, 8.915, 11.562], [8.002, 7.991, 6.21], [7.133, 3.147, 7.581], [7.967, 6.56, 9.683], [1.011, 6.587, 10.697], [8.863, 3.274, 5.674], [6.727, 7.056, 5.824], [1.797, 2.548, 8.66], [6.198, 4.905, 10.384], [1.651, 4.923, 17.518], [3.0, 8.054, 9.938], [3.029, 1.208, 6.746], [9.291, 10.358, 12.137], [9.421, -0.021, 16.482], [9.931, 3.713, 11.746], [3.095, 0.634, 16.538], [7.755, 9.486, 5.549], [6.931, 1.698, 5.324], [4.858, 7.952, 14.377], [5.821, 9.454, 12.043], [6.109, 5.636, 7.956], [7.339, 0.576, 7.685], [0.079, 3.616, 10.278], [2.779, 5.827, 8.562], [5.842, 5.8, 6.369], [6.678, 1.872, 8.452], [9.803, 2.257, 8.129], [6.895, 0.259, 6.126], [4.401, 8.774, 9.592], [1.15, 7.343, 13.288], [0.265, 6.661, 12.148], [10.271, 7.116, 8.342], [10.006, 3.238, 6.811], [1.246, 10.395, 12.781], [5.955, 3.276, 12.394], [5.298, 10.439, 6.128], [5.424, 6.439, 14.656], [6.815, 3.558, 11.039], [10.113, 4.796, 7.257], [2.876, 5.554, 6.962], [8.895, 7.682, 9.0], [6.921, 2.278, 10.008], [8.326, 3.821, 11.611], [5.994, 0.218, 13.045], [8.836, 8.941, 11.506], [10.339, 2.312, 12.54], [8.03, 8.326, 7.795], [3.412, 5.598, 11.07], [1.516, 6.285, 6.377], [9.755, 1.181, 17.591], [0.15, 0.751, 11.983], [4.183, 9.732, 8.294], [8.032, 0.159, 15.718], [0.881, 2.665, 6.162], [4.234, 6.1, 6.239], [9.309, 8.891, 9.968], [3.05, 5.089, 15.064], [4.907, 9.804, 10.753], [2.521, 6.493, 10.052], [3.01, 3.944, 6.769], [10.464, 6.344, 6.918], [6.355, 4.455, 5.554], [4.367, 0.51, 7.332], [10.433, 5.062, 12.506], [0.409, 1.024, 10.374], [6.396, 6.195, 9.426], [2.219, 2.569, 7.08], [7.271, 3.165, 5.968], [0.375, 2.302, 9.373], [5.495, 7.546, 9.552], [9.401, 7.14, 5.912], [5.075, 1.674, 8.234], [7.82, 9.629, 19.761], [9.476, 9.708, 23.163], [7.971, 1.648, 19.949], [2.358, 7.518, 18.627], [5.976, 8.245, 21.77], [0.488, 7.951, 18.094], [2.476, 0.468, 21.583], [2.477, 2.993, 21.771], [7.727, 0.502, 23.539], [7.632, 8.096, 18.428], [4.606, 1.246, 16.302], [6.048, 6.878, 18.029], [7.725, 7.126, 22.059], [4.225, 5.753, 23.531], [6.484, 2.432, 15.16], [6.236, 0.408, 14.982], [2.477, 9.71, 23.164], [4.227, 8.56, 23.591], [9.474, 0.462, 21.58], [5.944, 0.364, 19.461], [3.163, 9.851, 17.551], [4.014, 4.448, 19.357], [2.552, 0.254, 15.113], [7.768, 6.871, 19.999], [0.74, 3.035, 18.184], [4.227, 0.502, 23.534], [2.477, 8.243, 21.772], [6.49, 1.991, 18.027], [5.977, 5.719, 21.578], [2.411, 5.622, 19.442], [4.226, 1.878, 22.064], [9.476, 2.988, 21.775], [5.976, 4.462, 23.16], [7.723, 3.312, 23.59], [4.225, 7.129, 22.061], [9.381, 5.413, 19.497], [7.725, 8.56, 23.586], [4.325, 8.16, 18.244], [4.243, 1.564, 19.87], [0.728, 3.309, 23.59], [5.412, 4.351, 16.884], [5.977, 9.711, 23.163], [9.478, 8.239, 21.772], [0.724, 5.75, 23.54], [9.562, 0.208, 19.483], [4.321, 6.914, 19.953], [9.48, 5.712, 21.579], [2.638, 0.339, 19.445], [2.471, 5.717, 21.581], [4.227, 3.312, 23.589], [0.446, 6.82, 19.886], [1.525, 9.098, 14.395], [0.726, 7.123, 22.065], [6.031, 9.444, 18.018], [5.698, 5.424, 19.442], [4.222, 9.588, 19.797], [0.727, 8.559, 23.591], [7.726, 5.753, 23.531], [7.427, 4.375, 19.528], [2.476, 4.461, 23.163], [7.725, 1.875, 22.065], [5.586, 9.048, 15.318], [3.76, 6.643, 16.907], [0.727, 1.874, 22.064], [5.976, 2.994, 21.769], [9.25, 9.284, 17.653], [8.564, 5.653, 14.76], [0.733, 1.658, 19.831], [5.979, 0.468, 21.582], [9.476, 4.46, 23.163], [0.724, 0.5, 23.535], [9.265, 6.751, 17.97], [1.103, 7.522, 16.195], [7.065, 4.257, 14.018], [2.288, 1.64, 17.603], [4.651, 5.536, 15.91], [3.71, 2.325, 12.263], [0.768, 4.31, 19.742], [10.563, 9.976, 15.515], [9.392, 7.549, 12.138], [2.164, 6.12, 16.268], [9.334, 3.68, 18.169], [3.274, 8.11, 14.588], [5.622, 2.676, 16.666], [5.137, 8.213, 12.802], [8.295, 6.837, 15.044], [3.144, 5.418, 13.038], [7.839, 2.887, 18.724], [0.79, 9.646, 19.265], [11.011, 2.94, 15.128]]}, "run_times": ["melt and quench of 2 cells with the learned potential PET-MAD, 64 runs (162 atoms): 2,296 to 6,358 s each on 4 vCPUs (AMD EPYC, Intel Xeon).", "r²SCAN relaxation, 126 runs (162 atoms): 115 to 1,462 s each on 16 vCPUs (AMD EPYC, Intel Xeon).", "HSE06 single point, 4 runs (162 atoms): 617 to 666 s each on 16 vCPUs (AMD EPYC)."]}